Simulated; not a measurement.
{"formula": "Mn2FeRu", "space_group": "F-43m", "property": "orbital make-up of the electronic states", "method": {"name": "r²SCAN, with Löwdin's projections of the states", "program": "our DFT code", "known_error": "In our tests on 61 crystals, our DFT code and VASP agreed within 0.05 eV on a centre and 1 point on a share nine times in ten, but another choice of orbitals often changes a share by 10 to 60% of itself, and typically moves a centre by 0.1 eV, or by 0.3 for an early metal's d and 0.7 for a metal's p."}, "notes": ["Our DFT code projects the states on free atoms' orbitals, made orthogonal by Löwdin's method, and our own script averages over energy, so counts and shares are approximate.", "A shell's centre is the mean energy of the middle 80% of its filled states, over all its element's atoms, and its marks are the means around their 10% and 90% points. Its count includes its share of the bonds, so a formally empty shell has one too.", "Energies are from the Fermi level, and states are counted down to −12 eV. A shell may have gaps between its marks, so its centre is a mean and needn't be a level. Weight in a distant band can pull a mark far out, and the centre too.", "Densities of states are of both spins, and are converged to about 5%, except beside narrow peaks and in dips. Those at the Fermi level are averaged over about 0.1 eV, so beside a steep edge they take in its tail.", "The rest of the states lies in shells that aren't named, such as most elements' outer s, or in no orbital, as between the atoms. Most metals' empty p shells aren't projected on, so their neighbours' counts and shares take in part of that weight.", "The remaining notes are on the crystal's structure and ground state.", "r²SCAN puts the magnetic metals Cr, Fe and Co too low in energy beside many of their compounds, so one that has been made can seem unstable, most of all where that element is among its competing phases.", "r²SCAN can give a metal moments that are too large, or that the real one lacks, and can choose the wrong order.", "r²SCAN's large moments on Mn made several metals' volumes over 5% too large in our tests."], "caution": "The crystal's structure or ground state is in some doubt; see the notes after the results.", "values": {"filled_shells": {"Mn 3d": {"electrons_per_atom": 5.6, "centre_eV": -3.06, "lower_mark_eV": -4.8, "upper_mark_eV": -1.2}, "Fe 3d": {"electrons_per_atom": 6.6, "centre_eV": -3.19, "lower_mark_eV": -4.9, "upper_mark_eV": -0.9}, "Ru 4d": {"electrons_per_atom": 7.6, "centre_eV": -2.71, "lower_mark_eV": -4.8, "upper_mark_eV": -1.0}}, "states_at_the_fermi_level_per_eV_per_atom": 0.86, "mean_states_per_eV_per_atom_in_ranges_from_the_fermi_level": {"−1.5 to 0 eV": 0.88, "−0.3 to 0 eV": 0.59, "0 to 0.3 eV": 0.59, "0 to 1.5 eV": 1.01}, "shares_at_the_fermi_level_percent": {"Fe 3d": 39, "Mn 3d": 32, "Ru 4d": 15, "the rest": 14}, "states_at_the_fermi_level_per_eV_per_atom_of_its_element": {"Mn 3d": 0.56, "Fe 3d": 1.34, "Ru 4d": 0.51}}, "structure": {"cell": {"a": 6.017}, "sites": [["Mn", "4a", 0, 0, 0], ["Mn", "4c", 0.25, 0.25, 0.25], ["Fe", "4b", 0.5, 0.5, 0.5], ["Ru", "4d", 0.75, 0.75, 0.75]], "relaxed_in": "r²SCAN", "starting_structure": "a calculated one from the Alexandria database"}, "ground_state": {"method": "r²SCAN", "program": "our DFT code", "energy_above_hull_meV_per_atom": 108, "magnetic_order": "antiferromagnetic"}, "notes_on_the_results": {"notes": ["Within 1.5 eV of the Fermi level the density of states, per eV and atom and averaged over about 0.1 eV, is highest (1.59) at +1.20 eV. Within 1.5 eV of the Fermi level it is lowest (0.41) at −0.35 eV.", "The remaining notes are on the crystal's structure and ground state.", "The crystal's relaxation moved far from the starting structure.", "The crystal's relaxation began in space group I-4m2 with 4 atoms in the primitive cell, and ended within 0.03 Å of the higher symmetry of space group F-43m.", "In its magnetic order, a distortion strains the crystal by up to 1.8% and shifts atoms by up to 0.03 Å, which is averaged out in the structure that is given."]}, "run_times": {"this_property": ["Our DFT code, r²SCAN single point with density of states (8 atoms, 10×10×10 k-mesh, 18×18×18 k-mesh for the density of states, spin-polarised): 63 s on 16 vCPUs (AMD EPYC)."]}}